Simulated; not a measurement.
{"formula": "C4H4CuN2O4Re", "space_group": "P2_1/c", "property": "relaxed structure and formation energy", "method": {"name": "r²SCAN+rVV10", "program": "dft", "known_error": "On molecular and organic crystals with hydrogen in our tests, none with a Hubbard U, it put 14 formation energies 0.1 eV per atom below their measured enthalpies, and made volumes 5% too small, on average. Its competing phases and elements may have used any of our builds. Put on one zero, their energies agreed within 0.13 meV per atom in nine of ten, but about one magnetic run in fifty ended in another state."}, "notes": ["The values with spin–orbit coupling rest on a further run, with no atom moved. All the others leave it out.", "The hull is built from a list of measured and predicted phases of these elements, in the same method. Most of those were relaxed by a learned potential and then loosely by DFT, which in a few left the potential's cell as it was.", "In our tests the cohesive energies of 22 transition metals missed by 0.4 eV per atom on average, and a compound carries its elements' errors in proportion.", "The formation energy leaves out zero-point energy, which matters with so much hydrogen.", "An organic compound can lie far above the hull and still keep, since its bonds change only over high barriers.", "The groups are judged by their atoms' distances, and leave out bonds to metals.", "A label such as C1 counts that element's sites, in the structure's order.", "Our list of phases has no other structure of this formula, so none was compared.", "r²SCAN binds monovalent Cu in oxides too weakly against divalent Cu and the metal, by about 0.1 eV for each Cu atom in our test against measurement. So it makes Cu₂O unstable against CuO and Cu, though the real one is stable.", "r²SCAN+rVV10 puts Cu's and Ag's filled d levels too high, so such a compound's gap is typically 0.6 to 1.1 eV too narrow, and can close."], "values": {"formation_energy_eV_per_atom": -0.532, "energy_above_hull_meV_per_atom": 218, "cohesive_energy_eV_per_atom": 5.11, "band_gap_eV": 1.21, "gap_is_direct": true, "least_direct_gap_eV": 1.21, "density_g_per_cm3": 3.54, "volume_Å3_per_atom": 11.53, "magnetic_order": "none", "formation_energy_with_spin_orbit_eV_per_atom": -0.528, "band_gap_with_spin_orbit_eV": 1.19, "least_direct_gap_with_spin_orbit_eV": 1.19, "covalent_groups_of_non_metals_per_formula_unit": {"C4H4N2": 1}, "dimensions_of_bonding": 2, "is_polar": false, "nearest_neighbours_Å": {"C–H": 1.08, "C–N": 1.34, "Re–O": 1.72, "Cu–N": 1.9}, "neighbours": {"Cu": "2 N at 1.90 and 1.91 Å (147° apart) and 3 O (1 at 2.13, 1 at 2.30 and 1 at 2.72 Å)", "Re": "4 O (1 at 1.72, 2 at 1.73 and 1 at 1.76 Å) [ReO₄ tetrahedron]", "C1, C2, C3 and C4": "1 H at 1.08 Å, 1 N at 1.34 to 1.35 Å and 1 C at 1.38 Å (N–C–C 121 to 122°)", "O1": "1 Re at 1.76 Å and 2 Cu at 2.13 and 2.30 Å", "O2 and O4": "1 Re at 1.72 to 1.73 Å", "O3": "1 Re at 1.73 Å and 1 Cu at 2.72 Å (Re–O–Cu 104°)", "N1 and N2": "2 C at 1.34 to 1.35 Å (117° apart) and 1 Cu at 1.90 to 1.91 Å", "H1, H2, H3 and H4": "1 C at 1.08 Å"}, "shortest_distances_of_other_pairs_Å": {"Cu–C": 2.82, "Cu–Cu": 3.34, "Cu–Re": 3.51}, "lowest_mixture_of_other_formulas": [{"formula": "NH4HCO3", "space_group": "Pccn", "share_of_atoms": 0.417, "formation_energy_eV_per_atom": -0.965, "structure_is_from": "the Materials Project"}, {"formula": "C3H3O3N3", "space_group": "C2/c", "share_of_atoms": 0.167, "formation_energy_eV_per_atom": -0.711, "structure_is_from": "the Materials Project"}, {"formula": "C", "share_of_atoms": 0.167}, {"formula": "ReO2", "space_group": "Pbcn", "share_of_atoms": 0.125, "formation_energy_eV_per_atom": -1.69, "structure_is_from": "the Materials Project"}, {"formula": "CuReN2", "space_group": "P6_3/mmc", "share_of_atoms": 0.083, "formation_energy_eV_per_atom": -0.211, "structure_is_from": "our own calculations"}, {"formula": "Cu", "share_of_atoms": 0.042}], "energy_above_that_mixture_meV_per_atom": 218}, "measured": ["Measured at 193 K: a = 7.972 Å, b = 11.928 Å, c = 10.310 Å and β = 126.94° (Lin and Maggard, Inorganic Chemistry, 2007; COD 4307224). The relaxed volume is 5.8% smaller. In the measured cell, the relaxed fractional coordinates put every atom but H within 0.15 Å of its measured place, and every H within 0.25 Å. A measured place of H is often rough, above all where it was found with X-rays, which hardly see H and put it too near the atom that it is bonded to.", "Measured: volume 12.24 Å³/atom (193 K, diffraction)."], "structure": {"cell": {"a": 7.785, "b": 11.88, "c": 9.836, "beta": 125.77}, "sites": [["Cu", "4e", 0.0074, 0.0333, 0.1681], ["Re", "4e", 0.0859, 0.2488, 0.4516], ["C", "4e", 0.3484, 0.5753, 0.9563], ["C", "4e", 0.351, 0.0302, 0.8411], ["C", "4e", 0.4379, 0.5555, 0.5826], ["C", "4e", 0.4467, 0.0922, 0.4051], ["O", "4e", 0.0063, 0.6215, 0.527], ["O", "4e", 0.0627, 0.6378, 0.0584], ["O", "4e", 0.065, 0.2475, 0.7666], ["O", "4e", 0.3483, 0.2295, 0.6157], ["N", "4e", 0.2872, 0.5251, 0.4237], ["N", "4e", 0.2921, 0.0172, 0.3597], ["H", "4e", 0.2256, 0.6356, 0.923], ["H", "4e", 0.2307, 0.0538, 0.7125], ["H", "4e", 0.3879, 0.6008, 0.6494], ["H", "4e", 0.4048, 0.1669, 0.3288]], "relaxed_in": "r²SCAN+rVV10", "before_relaxation": {"source": "a measured one from the Crystallography Open Database", "space_group": "P2_1/c", "cell": {"a": 7.972, "b": 11.928, "c": 10.31, "beta": 126.94}, "sites": [["Cu", "4e", 0.0076, 0.0408, 0.1745], ["Re", "4e", 0.0863, 0.2467, 0.4581], ["C", "4e", 0.3463, 0.5716, 0.9567], ["C", "4e", 0.3528, 0.0297, 0.8453], ["C", "4e", 0.4378, 0.5515, 0.5797], ["C", "4e", 0.4528, 0.0894, 0.4026], ["O", "4e", 0.0026, 0.6274, 0.5146], ["O", "4e", 0.0524, 0.6351, 0.0493], ["O", "4e", 0.0615, 0.2465, 0.7793], ["O", "4e", 0.3482, 0.2279, 0.6182], ["N", "4e", 0.2887, 0.5233, 0.4247], ["N", "4e", 0.2952, 0.0169, 0.3595], ["H", "4e", 0.2424, 0.6235, 0.9286], ["H", "4e", 0.2537, 0.0518, 0.7382], ["H", "4e", 0.3989, 0.5868, 0.6384], ["H", "4e", 0.4256, 0.1511, 0.3374]]}}, "notes_on_the_results": {"notes": ["DFT reaches this structure both by itself and after a learned potential has taken the relaxation's first steps. No distortion of lower symmetry was looked for, except any that an order of spins or orbitals brings, so the crystal may be unstable against one.", "Its volume ends 6% smaller than in the measured structure from which it began. The calculation leaves out thermal and zero-point expansion.", "Through its 3 O and 2 N, Cu shares an edge with 1 Cu, and corners with 3 Re. Through its 4 O, Re shares corners with 3 Cu. That count leaves out C.", "The strongest bonds, judged by their lengths, form layers, and the shortest contact between those is O–H at 2.31 Å. Between atoms other than H it is Cu–O at 2.72 Å.", "The formation energy is relative to fcc Cu, hcp Re, graphite, O₂ molecules, N₂ molecules and H₂ molecules.", "The relaxed crystal is itself among the listed phases, and the Materials Project or the COD lists a sample in its space group.", "No moments survive from a start with parallel spins.", "The band gap is direct, at the zone-boundary point k = (0.5, 0, 0). Here k is in the reciprocal axes of the conventional cell."]}, "run_times": {"relaxation_and_ground_state": ["The learned potential PET-MAD, first guess at the structure, which DFT may not use (64 atoms): 36 s on 4 vCPUs (AMD EPYC).", "r²SCAN+rVV10 single point, 3 runs (64 atoms): from 8 s (8 k-points) to 20 s (12 k-points, spin-polarised) on 16 vCPUs (AMD EPYC), summing to 48 s.", "r²SCAN+rVV10 relaxation, 5 runs (64 atoms): from 11 s (12 k-points, 2 steps) to 44 s (12 k-points, 12 steps) on 16 vCPUs (AMD EPYC), summing to 2.1 min.", "r²SCAN+rVV10 single point with band energies, 3 runs (64 atoms, 12 k-points): from 21 s (bands at 24 k-points) to 43 s (bands at 70 k-points) on 16 vCPUs (AMD EPYC), summing to 91 s.", "r²SCAN+rVV10+SOC single point with band energies (64 atoms, 8 k-points, bands at 13 k-points): 44 s on 16 vCPUs (AMD EPYC).", "Together these used 85 vCPU-minutes."]}}